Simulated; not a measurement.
{"formula": "CuIn3", "space_group": "P2_1/m", "property": "optical response and colour of a metal", "method": {"name": "r²SCAN", "program": "dft", "known_error": "In our tests on 21 metals, its reflectance near 633 nm missed the measured one by 4 percentage points in the median, but by 19 to 28 in copper, TiN and AuAl₂, and in an earlier test by 38 in VN."}, "notes": ["The spectrum is that of independent particles, without local fields or spin–orbit coupling. The free electrons' damping isn't calculated, but taken as 0.1 eV. The transitions between bands are smeared by 0.1 eV, and their lifetimes, which would smooth peaks and dips, are left out.", "A reflectance is a flat surface's at normal incidence, and the colour is that of its mirror reflection in daylight. They and ε are means over polarisations. The film is free-standing and has that mean ε, and the sunlight is AM1.5G. The sphere is far smaller than the wavelength, and a value for a range is a mean over photon energy.", "r²SCAN puts the filled d bands of Cu too high, so any transitions from them begin too low, in a true metal by some tenths of an eV.", "The lowest plasmon is taken as the first energy at which ε₁ rises through zero with an ε₂ under 2, or under 5 if that zero is sharp. The strongest peak of energy loss can lie far higher. Over 8 eV ε₁ often grazes zero, so the plasmon can be many eV wide, and another zero could have counted. Its energy hasn't been tested against measurement."], "caution": "The crystal's structure or ground state is in some doubt; see the notes after the results.", "values": {"unscreened_plasma_energy_of_free_electrons_eV": 7.82, "least_unscreened_plasma_energy_over_polarisations_eV": 6.76, "polarisation_of_plasmon_and_onset": "in the direction in which the crystal conducts best", "lowest_plasmon_eV": 11.58, "interband_onset_eV": null, "reflectance_percent": {"450 nm": 86, "550 nm": 85, "633 nm": 84, "650 nm": 84}, "permittivity_at_633_nm": {"ε1": -38, "ε2": 26}, "interband_ε2": {"0.5 eV": 75, "0.75 eV": 72, "1 eV": 79, "1.25 eV": 62, "1.5 eV": 47, "2 eV": 24, "3 eV": 6.2, "5 eV": 2.4}, "plasmonic_quality_−ε1/ε2_at_633_nm": 1.4, "colour_CIELAB": {"L*": 94, "a*": 0, "b*": -1, "C*": 1}, "sunlight_absorbed_by_an_opaque_piece_percent": 16, "daylight_through_a_10_nm_film_percent": 12, "width_of_hyperbolic_range_eV": 0.0, "absorption_of_a_small_sphere_in_water_um2_per_um3": {"400 to 700 nm": 5.2, "700 to 1350 nm": 1.6}, "mean_interband_ε2_from_800_to_2500_nm": 68}, "structure": {"cell": {"a": 4.27, "b": 7.928, "c": 5.495, "beta": 111.97}, "sites": [["Cu", "2e", 0.2168, 0.25, 0.4407], ["In", "2e", 0.9485, 0.25, 0.8891], ["In", "4f", 0.3558, 0.5483, 0.7109]], "relaxed_in": "r²SCAN", "starting_structure": "a calculated one from the Alexandria database"}, "ground_state": {"method": "r²SCAN", "program": "dft", "energy_above_hull_meV_per_atom": 75, "magnetic_order": "none"}, "notes_on_the_results": {"notes": ["The free electrons' plasma energy is 7.82 eV (8.8 perpendicular to the ab plane, 7.8 along a and 6.8 along b). The plasmon is given for light polarised in the direction in which the crystal conducts best. With the transitions between bands, the lowest plasmon lies at 11.58 eV, where that polarisation's ε₁ rises through zero and ε₂, with the free electrons' part, is 0.28.", "For light polarised in the direction in which the crystal conducts best, the ε₂ of the transitions between bands is already over 1 at 0.3 eV, the lowest energy that is looked at, so no onset is given. A clear window, in which it stays under 1 just above the plasmon, is looked for only where the plasmon lies under 5 eV.", "At 633 nm, depending on the polarisation, the reflectance runs from 80 to 90%, a contrast of 10 points.", "The absorption of a small sphere of it in water has no strong, clear peak between 0.5 and 5 eV, but rises to 119 μm² per μm³ by 5 eV. The sphere's plasmon needs ε₁ near −3.5 and a small ε₂.", "The remaining notes are on the crystal's structure and ground state.", "Learned potentials relaxed some other structures of this formula and put them higher, and DFT didn't calculate them, so one may still be lower."]}, "run_times": {"this_property": ["r²SCAN single point with independent-particle optics (8 atoms, 400 k-points, 110 bands, k·p interpolation between the k-points): 1.8 min on 4 vCPUs (AMD EPYC)."]}}